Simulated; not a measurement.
{"formula": "NbCoAu", "space_group": "Cmcm", "property": "magnetic moments under pressure", "method": {"name": "r²SCAN, from cells of slightly less and more volume with the shape and atoms relaxed, at 0 K", "program": "dft", "known_error": "In our tests of r²SCAN on three strongly magnetic metals, the net moment's fall with pressure was within 12% of the measured one in two of them, but three times too small in YFe₂, and in 29 crystals whose d ln m/d ln V was 1 or more, another meta-GGA found no magnetic order in half, and typically differed by a factor of two in the rest."}, "notes": ["The values leave out spin–orbit coupling.", "The remaining notes are on the crystal's structure and ground state.", "r²SCAN puts the magnetic metals Cr, Fe and Co too low in energy beside many of their compounds, so one that has been made can seem unstable, most of all where that element is among its competing phases.", "A non-collinear magnetic order, of which none was calculated, may be lower.", "r²SCAN can give a metal moments that are too large, or that the real one lacks, and can choose the wrong order."], "caution": "The crystal's structure or ground state is in some doubt; see the notes after the results.", "values": {"log_moment_slope_with_log_volume": 1.47, "hydrostatic_bulk_modulus_GPa": 176}, "structure": {"cell": {"a": 3.044, "b": 15.667, "c": 3.87}, "sites": [["Nb", "4c", 0, 0.0967, 0.25], ["Co", "4c", 0, 0.4583, 0.25], ["Au", "4c", 0, 0.2953, 0.25]], "relaxed_in": "r²SCAN", "starting_structure": "a calculated one from the Alexandria database"}, "ground_state": {"method": "r²SCAN", "program": "dft", "energy_above_hull_meV_per_atom": 53, "magnetic_order": "antiferromagnetic"}, "notes_on_the_results": {"notes": ["With 2% less and more volume (steps of 0.02 in ln V), and the shape and atoms relaxed, in the same magnetic order, the pressure changes by +3.70 and −3.35 GPa, which is a bulk modulus of 176 GPa. Each 1% of volume changes a by 0.50%, b by 0.26% and c by 0.25%.", "The integral of the spin density's size, which is 0.51 μB per atom, changes by −2.95% when squeezed and by +2.94% when stretched, so d ln m/d ln V is 1.47.", "The remaining notes are on the crystal's structure and ground state.", "In its magnetic order, a distortion strains the crystal by up to 1.0% and shifts atoms by up to 0.04 Å, which is averaged out in the structure that is given."]}, "run_times": {"this_property": ["r²SCAN relaxation in a fixed cell, 9 runs (12 atoms, 576 k-points, spin-polarised): from 28 s (3 steps) to 1.8 min (5 steps) on 16 vCPUs, summing to 8.0 min."]}}